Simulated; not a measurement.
{"formula": "Zn2Fe(PO4)2", "space_group": "P-1", "property": "orbital make-up of the electronic states", "method": {"name": "r²SCAN+U (U = 2.5 eV on Fe), with Löwdin's projections of the states", "program": "our DFT code", "known_error": "In our tests on eleven compounds of Cr to Ni, VASP's U, which acts on other orbitals than our DFT code's, gave the d states 1 to 9 points more of the valence edge, in one made the lowest empty state another band's, and moved the d states' centre up by up to 0.4 eV and the anion's p down by up to 0.6 in the five where those were compared, while another choice of orbitals often changes a share by 10 to 60% of itself."}, "notes": ["Our DFT code projects the states on free atoms' orbitals, made orthogonal by Löwdin's method, and our own script averages over energy, so counts and shares are approximate.", "A shell's centre is the mean energy of the middle 80% of its filled states, over all its element's atoms, and its marks are the means around their 10% and 90% points. Its count includes its share of the bonds, so a formally empty shell has one too.", "What a shell has below the lowest energy that is counted, as in the 2s bands of N, O and F, is left out, so its count can be short.", "In our tests against measurement (in arXiv:1505.05245 and arXiv:2007.11150), r²SCAN put the d states of Zn and Cd 1.6 to 3.2 eV too high.", "Energies are from the valence-band top, and states are counted down to −12 eV, or −17 for Zn 3d. A shell may have gaps between its marks, so its centre is a mean and needn't be a level. Weight in a distant band can pull a mark far out, and the centre too.", "The U lowers the filled states of the shell that it acts on and raises the empty ones, so these figures depend on its size.", "The shares of the highest filled and the lowest empty state are means over any states that are degenerate with them. Those within 0.3 eV can differ, since a flatter band nearby can outweigh that state.", "The remaining notes are on the crystal's structure and ground state.", "The crystal's structure is within 0.1 Å of space group P-3.", "In our tests on oxides, the gap in r²SCAN with a U missed measured ones by 0.5 eV on average, and was about as often too wide as too narrow.", "r²SCAN+U can choose the wrong magnetic order, or give one to a crystal that really has none.", "With a U, an order of the d orbitals can distort a crystal far more than it really does."], "caution": "Some of these results are doubtful; see the notes after them.", "structure": {"cell": {"a": 5.003, "b": 5.038, "c": 7.174, "alpha": 89.74, "beta": 89.59, "gamma": 60.46}, "sites": [["Zn", "2i", 0.3335, 0.3309, 0.7214], ["Fe", "1a", 0, 0, 0], ["P", "2i", 0.333, 0.3332, 0.2501], ["O", "2i", 0.0462, 0.3256, 0.1752], ["O", "2i", 0.327, 0.6257, 0.1753], ["O", "2i", 0.3335, 0.33, 0.459], ["O", "2i", 0.3732, 0.9501, 0.8259]], "relaxed_in": "r²SCAN+U (U = 2.5 eV on Fe)", "starting_structure": "a calculated one, made by putting other elements into a structure from the Materials Project or the Crystallography Open Database and relaxing it with the learned potential PET-OMat"}, "values": {"filled_shells": {"Zn 3d": {"electrons_per_atom": 9.9, "centre_eV": -5.56, "lower_mark_eV": -7.1, "upper_mark_eV": -3.5}, "Fe 3d": {"electrons_per_atom": 6.1, "centre_eV": -3.26, "lower_mark_eV": -6.1, "upper_mark_eV": -0.3}, "P 3p": {"electrons_per_atom": 1.1, "centre_eV": -6.79, "lower_mark_eV": -8.0, "upper_mark_eV": -3.7}, "O 2p": {"electrons_per_atom": 5.2, "centre_eV": -4.56, "lower_mark_eV": -8.2, "upper_mark_eV": -1.9}}, "shares_within_0.3_eV_of_the_valence_band_top_percent": {"Fe 3d": 92, "O 2p": 7, "the rest": 1}, "shares_within_0.3_eV_of_the_conduction_band_bottom_percent": {"O 2p": 3, "Fe 3d": 2, "the rest": 95}, "shares_of_the_highest_filled_state_percent": {"Fe 3d": 89, "O 2p": 9, "Zn 3d": 1, "the rest": 1}, "shares_of_the_lowest_empty_state_percent": {"O 2p": 1, "the rest": 99}, "other_spins_edge_below_the_valence_band_top_eV": 1.25, "other_spins_edge_above_the_conduction_band_bottom_eV": 0.16, "top_and_bottom_have_opposite_spins": true}, "ground_state": {"method": "r²SCAN+U", "program": "our DFT code", "energy_above_hull_meV_per_atom": 5, "magnetic_order": "ferromagnetic", "kind_of_order_is_decided_in_this_method": false}, "notes_on_the_results": {"notes": ["The rest of the states lies in shells that aren't named, such as most elements' outer s, or in no orbital, as between the atoms. At the conduction-band bottom it is so large that the named shells are a poor description. Most metals' empty p shells aren't projected on, so their neighbours' counts and shares take in part of that weight.", "The remaining notes are on the crystal's structure and ground state.", "The crystal's relaxation began in space group P-3 with 13 atoms in the primitive cell, and didn't keep that symmetry.", "The magnetic order is undecided, since the lowest states are too close to rank with confidence.", "The gap depends on the order: in r²SCAN+U and on the same k-points, another state, with opposed spins and no net moment, has a gap that is 0.10 eV wider.", "The electrons with a U may settle in several states, and this is the lowest that a search found in this cell."]}, "run_times": {"this_property": ["Our DFT code, r²SCAN+U single point with density of states (13 atoms, 144 k-points, 1,352-point k-mesh for the density of states, spin-polarised): 76 s on 16 vCPUs (AMD EPYC)."]}}